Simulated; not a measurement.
{"formula": "Ag6Mo10O33", "space_group": "P-1", "property": "orbital make-up of the electronic states", "method": {"name": "r²SCAN, with Löwdin's projections of the states", "program": "our DFT code", "known_error": "In our tests on 61 crystals, our DFT code and VASP agreed within 0.05 eV on a centre and 1 point on a share nine times in ten, but another choice of orbitals often changes a share by 10 to 60% of itself, and typically moves a centre by 0.1 eV, or by 0.3 for an early metal's d and 0.7 for a metal's p."}, "notes": ["Our DFT code projects the states on free atoms' orbitals, made orthogonal by Löwdin's method, and our own script averages over energy, so counts and shares are approximate.", "A shell's centre is the mean energy of the middle 80% of its filled states, over all its element's atoms, and its marks are the means around their 10% and 90% points. Its count includes its share of the bonds, so a formally empty shell has one too.", "What a shell has below the lowest energy that is counted, as in the 2s bands of N, O and F, is left out, so its count can be short.", "Energies are from the valence-band top, and states are counted down to −12 eV. A shell may have gaps between its marks, so its centre is a mean and needn't be a level. Weight in a distant band can pull a mark far out, and the centre too.", "The shares of the highest filled and the lowest empty state are means over any states that are degenerate with them. Those within 0.3 eV can differ, since a flatter band nearby can outweigh that state.", "The rest of the states lies in shells that aren't named, such as most elements' outer s, or in no orbital, as between the atoms. Most metals' empty p shells aren't projected on, so their neighbours' counts and shares take in part of that weight.", "The remaining notes are on the crystal's structure and ground state.", "r²SCAN puts Cu's and Ag's filled d levels too high, so such a compound's gap is typically 0.8 to 1.5 eV too narrow, and can close."], "structure": {"cell": {"a": 7.527, "b": 8.18, "c": 11.269, "alpha": 83.68, "beta": 77.36, "gamma": 74.75}, "sites": [["Ag", "2i", 0.1606, 0.478, 0.2098], ["Ag", "2i", 0.347, 0.0146, 0.2474], ["Ag", "2i", 0.494, 0.4472, 0.7621], ["Mo", "2i", 0.0678, 0.7647, 0.5074], ["Mo", "2i", 0.1505, 0.2041, 0.97], ["Mo", "2i", 0.182, -0.0007, 0.6842], ["Mo", "2i", 0.2904, 0.797, 0.9836], ["Mo", "2i", 0.4348, 0.2281, 0.4922], ["O", "1a", 0, 0, 0], ["O", "2i", 0.0302, 0.0115, 0.3764], ["O", "2i", 0.0373, 0.6201, 0.6264], ["O", "2i", 0.0993, 0.1713, 0.7742], ["O", "2i", 0.1054, 0.6686, 0.0218], ["O", "2i", 0.1787, 0.2122, 0.1181], ["O", "2i", 0.1778, 0.6512, 0.3814], ["O", "2i", 0.1864, 0.1756, 0.5188], ["O", "2i", 0.215, 0.8273, 0.7879], ["O", "2i", 0.2574, 0.3539, 0.8887], ["O", "2i", 0.2937, 0.8242, 0.5303], ["O", "2i", 0.327, 0.8006, 0.1301], ["O", "2i", 0.3484, 0.0065, 0.9208], ["O", "2i", 0.3915, 0.3826, 0.5917], ["O", "2i", 0.4049, 0.3306, 0.3531], ["O", "2i", 0.4432, 0.0148, 0.6216], ["O", "2i", 0.4839, 0.6509, 0.9147]], "relaxed_in": "r²SCAN", "starting_structure": "a calculated one from the Materials Project"}, "values": {"filled_shells": {"Ag 4d": {"electrons_per_atom": 9.8, "centre_eV": -1.3, "lower_mark_eV": -3.2, "upper_mark_eV": -0.4}, "Mo 4d": {"electrons_per_atom": 3.4, "centre_eV": -4.91, "lower_mark_eV": -6.4, "upper_mark_eV": -2.6}, "O 2p": {"electrons_per_atom": 4.7, "centre_eV": -3.4, "lower_mark_eV": -5.8, "upper_mark_eV": -1.3}}, "shares_within_0.3_eV_of_the_valence_band_top_percent": {"Ag 4d": 60, "O 2p": 33, "Mo 4d": 4, "the rest": 3}, "shares_within_0.3_eV_of_the_conduction_band_bottom_percent": {"Mo 4d": 62, "O 2p": 30, "Ag 4d": 1, "the rest": 6}, "shares_of_the_highest_filled_state_percent": {"Ag 4d": 59, "O 2p": 35, "Mo 4d": 3, "the rest": 4}, "shares_of_the_lowest_empty_state_percent": {"Mo 4d": 65, "O 2p": 28, "Ag 4d": 1, "the rest": 6}}, "ground_state": {"method": "r²SCAN", "program": "our DFT code", "energy_above_hull_meV_per_atom": 15, "magnetic_order": "none"}, "run_times": {"this_property": ["Our DFT code, r²SCAN single point with density of states (49 atoms, 48 k-points, 280-point k-mesh for the density of states): 4.0 min on 16 vCPUs (AMD EPYC)."]}}